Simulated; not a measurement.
{"formula": "La2P3N7", "space_group": "C2/c", "property": "band gap under pressure", "method": {"name": "r²SCAN, from cells of slightly less and more volume with the shape and atoms relaxed, at 0 K", "program": "dft", "known_error": "In our tests of r²SCAN on nine mostly stiff crystals without moments, the gap's dE/d ln V was on average 1.0 eV from the measured one and its dE/dP 7 meV per GPa, though a soft crystal's error per GPa can be many times that."}, "notes": ["The remaining notes are on the crystal's structure and ground state.", "The gap in r²SCAN is typically 20 to 30% too narrow, by our tests."], "caution": "Some of these results are doubtful; see the notes after them.", "values": {"gap_slope_with_pressure_meV_per_GPa": 7.1, "gap_slope_with_log_volume_eV": -1.16, "least_direct_gap_slope_with_log_volume_eV": null, "hydrostatic_bulk_modulus_GPa": 165}, "structure": {"cell": {"a": 7.851, "b": 10.39, "c": 7.82, "beta": 111.1}, "sites": [["La", "8f", 0.2264, 0.042, 0.4787], ["P", "4e", 0, 0.7436, 0.25], ["P", "8f", 0.1145, 0.273, 0.1338], ["N", "4e", 0, 0.3445, 0.25], ["N", "8f", 0.0293, 0.3472, 0.9303], ["N", "8f", 0.107, 0.1212, 0.1336], ["N", "8f", 0.177, 0.163, 0.7713]], "relaxed_in": "r²SCAN", "starting_structure": "a guess, made by putting other elements into another crystal's structure, and relaxing or resizing it with learned potentials"}, "ground_state": {"method": "r²SCAN", "program": "dft", "energy_above_hull_meV_per_atom": 0, "band_gap_eV": 3.16, "magnetic_order": "none"}, "notes_on_the_results": {"notes": ["With 2% less and more volume (steps of 0.02 in ln V), and the shape and atoms relaxed, the pressure changes by +3.43 and −3.18 GPa, which is a bulk modulus of 165 GPa. Each 1% of volume changes a by 0.25%, b by 0.46% and c by 0.28%, and the angles too.", "The r²SCAN gap changes by +23 meV when squeezed and by −23 meV when stretched, so dE/d ln V is −1.16 eV and dE/dP is 7.1 meV per GPa.", "The least direct gap changes by +28 meV when squeezed and by −52 meV when stretched. Those make no single slope. The squeezed side alone gives a dE/d ln V of −1.40 eV and the stretched side −2.60, and neither counts as a result."]}, "run_times": {"this_property": ["r²SCAN relaxation in a fixed cell, 7 runs (24 atoms, 144 k-points): from 16 s (2 steps) to 43 s (5 steps) on 16 vCPUs (AMD EPYC), summing to 3.0 min.", "r²SCAN single point with band energies, 3 runs (24 atoms, bands at 59 k-points): from 10 s to 12 s (both of those: 36 k-points) on 16 vCPUs (AMD EPYC), summing to 33 s.", "Together these used 57 vCPU-minutes."]}}